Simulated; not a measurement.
{"formula": "Sn3O4", "space_group": "P4_2/mbc", "property": "shifts of the vibrations at Γ with pressure", "method": {"name": "harmonic modes at Γ, from force constants by perturbation theory in r²SCAN, in cells with 2% less and more volume, with the shape and atoms relaxed", "program": "The DFT code, with our own scripts for the modes and their slopes", "known_error": "In our tests on 14 insulators without moments, half of 62 measured slopes, all under 10 cm⁻¹ per GPa, were met within 0.4, and nine in ten within 1.1."}, "notes": ["A Grüneisen parameter is −d ln ν/d ln V, and a slope is that times the frequency over the bulk modulus, both at zero pressure and 0 K.", "In our tests, two codes' Grüneisen parameters differed by up to 0.15 for lines above 170 cm⁻¹, and mostly by up to 0.4 for those from 90 to 150, and none under 90 was compared. For a line near 90 cm⁻¹ that pressure softens fast, they were −5.9 and −4.4.", "Polar modes are taken at their transverse frequencies.", "The values leave out spin–orbit coupling.", "The remaining notes are on the crystal's structure and ground state.", "The gap in r²SCAN is typically 20 to 30% too narrow, by our tests."], "values": {"highest_mode_slope_cm-1_per_GPa": 5.7, "highest_mode_gruneisen_parameter": 0.59, "least_gruneisen_parameter_of_modes_from_50_cm-1": -3.1, "modes": [{"frequency_cm-1": 53, "symmetry": "Eg", "allowed_in": "Raman", "gruneisen_parameter": -3.1, "slope_cm-1_per_GPa": -2.5, "kinetic_energy_and_motion": "Sn 90%"}, {"frequency_cm-1": 59, "symmetry": "B1u", "allowed_in": "neither Raman nor infrared", "gruneisen_parameter": -0.4, "slope_cm-1_per_GPa": -0.3, "kinetic_energy_and_motion": "Sn 90%"}, {"frequency_cm-1": 74, "symmetry": "B1g", "allowed_in": "Raman", "gruneisen_parameter": 2.6, "slope_cm-1_per_GPa": 2.9, "kinetic_energy_and_motion": "Sn 81%, O 19%"}, {"frequency_cm-1": 82, "symmetry": "Eu", "allowed_in": "infrared", "gruneisen_parameter": 0.9, "slope_cm-1_per_GPa": 1.2, "kinetic_energy_and_motion": "Sn 89%"}, {"frequency_cm-1": 90, "symmetry": "A2g", "allowed_in": "neither Raman nor infrared", "gruneisen_parameter": 0.9, "slope_cm-1_per_GPa": 1.2, "kinetic_energy_and_motion": "Sn 91%"}, {"frequency_cm-1": 90, "symmetry": "Eu", "allowed_in": "infrared", "gruneisen_parameter": 0.8, "slope_cm-1_per_GPa": 1.1, "kinetic_energy_and_motion": "Sn 92%"}, {"frequency_cm-1": 99, "symmetry": "Eg", "allowed_in": "Raman", "gruneisen_parameter": -0.6, "slope_cm-1_per_GPa": -0.9, "kinetic_energy_and_motion": "Sn 91%"}, {"frequency_cm-1": 104, "symmetry": "B1u", "allowed_in": "neither Raman nor infrared", "gruneisen_parameter": 0.5, "slope_cm-1_per_GPa": 0.8, "kinetic_energy_and_motion": "Sn 87%"}, {"frequency_cm-1": 106, "symmetry": "A2u", "allowed_in": "infrared", "gruneisen_parameter": 0.0, "slope_cm-1_per_GPa": 0.0, "kinetic_energy_and_motion": "Sn 84%, O 16%"}, {"frequency_cm-1": 108, "symmetry": "B1g", "allowed_in": "Raman", "gruneisen_parameter": 1.0, "slope_cm-1_per_GPa": 1.6, "kinetic_energy_and_motion": "Sn 99%"}, {"frequency_cm-1": 112, "symmetry": "A2g", "allowed_in": "neither Raman nor infrared", "gruneisen_parameter": 1.6, "slope_cm-1_per_GPa": 2.8, "kinetic_energy_and_motion": "Sn 87%"}, {"frequency_cm-1": 114, "symmetry": "A1g", "allowed_in": "Raman", "gruneisen_parameter": 0.6, "slope_cm-1_per_GPa": 1.0, "kinetic_energy_and_motion": "Sn 99%"}, {"frequency_cm-1": 123, "symmetry": "B2g", "allowed_in": "Raman", "gruneisen_parameter": 1.3, "slope_cm-1_per_GPa": 2.5, "kinetic_energy_and_motion": "Sn 92%"}, {"frequency_cm-1": 125, "symmetry": "Eu", "allowed_in": "infrared", "gruneisen_parameter": 0.7, "slope_cm-1_per_GPa": 1.3, "kinetic_energy_and_motion": "Sn 97%"}, {"frequency_cm-1": 136, "symmetry": "Eg", "allowed_in": "Raman", "gruneisen_parameter": 0.0, "slope_cm-1_per_GPa": 0.0, "kinetic_energy_and_motion": "Sn 72%, O 28%"}, {"frequency_cm-1": 158, "symmetry": "Eu", "allowed_in": "infrared", "gruneisen_parameter": 0.6, "slope_cm-1_per_GPa": 1.4, "kinetic_energy_and_motion": "Sn 66%, O 34%"}, {"frequency_cm-1": 161, "symmetry": "B2u", "allowed_in": "neither Raman nor infrared", "gruneisen_parameter": 0.2, "slope_cm-1_per_GPa": 0.5, "kinetic_energy_and_motion": "Sn 99%"}, {"frequency_cm-1": 162, "symmetry": "A1u", "allowed_in": "neither Raman nor infrared", "gruneisen_parameter": 0.1, "slope_cm-1_per_GPa": 0.2, "kinetic_energy_and_motion": "Sn 99%"}, {"frequency_cm-1": 169, "symmetry": "A1g", "allowed_in": "Raman", "gruneisen_parameter": 1.1, "slope_cm-1_per_GPa": 2.8, "kinetic_energy_and_motion": "Sn 91%"}, {"frequency_cm-1": 173, "symmetry": "B1u", "allowed_in": "neither Raman nor infrared", "gruneisen_parameter": -1.1, "slope_cm-1_per_GPa": -2.9, "kinetic_energy_and_motion": "O 98%"}, {"frequency_cm-1": 179, "symmetry": "B2g", "allowed_in": "Raman", "gruneisen_parameter": 0.81, "slope_cm-1_per_GPa": 2.2, "kinetic_energy_and_motion": "Sn 96%"}, {"frequency_cm-1": 180, "symmetry": "Eg", "allowed_in": "Raman", "gruneisen_parameter": -0.68, "slope_cm-1_per_GPa": -1.9, "kinetic_energy_and_motion": "O 68%, Sn 32%"}, {"frequency_cm-1": 187, "symmetry": "A2u", "allowed_in": "infrared", "gruneisen_parameter": -0.66, "slope_cm-1_per_GPa": -1.9, "kinetic_energy_and_motion": "O 89%"}, {"frequency_cm-1": 202, "symmetry": "Eu", "allowed_in": "infrared", "gruneisen_parameter": 0.67, "slope_cm-1_per_GPa": 2.1, "kinetic_energy_and_motion": "Sn 78%, O 22%"}, {"frequency_cm-1": 213, "symmetry": "A2g", "allowed_in": "neither Raman nor infrared", "gruneisen_parameter": 0.23, "slope_cm-1_per_GPa": 0.8, "kinetic_energy_and_motion": "O 76%, Sn 24%"}, {"frequency_cm-1": 215, "symmetry": "Eg", "allowed_in": "Raman", "gruneisen_parameter": 0.25, "slope_cm-1_per_GPa": 0.8, "kinetic_energy_and_motion": "Sn 97%"}, {"frequency_cm-1": 223, "symmetry": "B1g", "allowed_in": "Raman", "gruneisen_parameter": 0.23, "slope_cm-1_per_GPa": 0.8, "kinetic_energy_and_motion": "O 68%, Sn 32%"}, {"frequency_cm-1": 264, "symmetry": "A1g", "allowed_in": "Raman", "gruneisen_parameter": 0.52, "slope_cm-1_per_GPa": 2.1, "kinetic_energy_and_motion": "O 91%"}, {"frequency_cm-1": 265, "symmetry": "Eu", "allowed_in": "infrared", "gruneisen_parameter": 0.41, "slope_cm-1_per_GPa": 1.7, "kinetic_energy_and_motion": "O 76%, Sn 24%"}, {"frequency_cm-1": 289, "symmetry": "B1g", "allowed_in": "Raman", "gruneisen_parameter": 0.08, "slope_cm-1_per_GPa": 0.3, "kinetic_energy_and_motion": "O 98%"}, {"frequency_cm-1": 310, "symmetry": "B1g", "allowed_in": "Raman", "gruneisen_parameter": 0.56, "slope_cm-1_per_GPa": 2.7, "kinetic_energy_and_motion": "Sn 76%, O 24%"}, {"frequency_cm-1": 316, "symmetry": "Eu", "allowed_in": "infrared", "gruneisen_parameter": 0.32, "slope_cm-1_per_GPa": 1.6, "kinetic_energy_and_motion": "O 86%"}, {"frequency_cm-1": 319, "symmetry": "A2g", "allowed_in": "neither Raman nor infrared", "gruneisen_parameter": 0.38, "slope_cm-1_per_GPa": 1.9, "kinetic_energy_and_motion": "Sn 82%, O 18%"}, {"frequency_cm-1": 333, "symmetry": "B2g", "allowed_in": "Raman", "gruneisen_parameter": 0.93, "slope_cm-1_per_GPa": 4.8, "kinetic_energy_and_motion": "O 92%"}, {"frequency_cm-1": 348, "symmetry": "Eu", "allowed_in": "infrared", "gruneisen_parameter": 0.78, "slope_cm-1_per_GPa": 4.2, "kinetic_energy_and_motion": "O 74%, Sn 26%"}, {"frequency_cm-1": 349, "symmetry": "A2g", "allowed_in": "neither Raman nor infrared", "gruneisen_parameter": 0.82, "slope_cm-1_per_GPa": 4.5, "kinetic_energy_and_motion": "O 95%"}, {"frequency_cm-1": 397, "symmetry": "Eg", "allowed_in": "Raman", "gruneisen_parameter": 0.88, "slope_cm-1_per_GPa": 5.4, "kinetic_energy_and_motion": "O 100%; stretches Sn–O"}, {"frequency_cm-1": 406, "symmetry": "A1u", "allowed_in": "neither Raman nor infrared", "gruneisen_parameter": 1.02, "slope_cm-1_per_GPa": 6.4, "kinetic_energy_and_motion": "O 99%; stretches Sn–O"}, {"frequency_cm-1": 420, "symmetry": "Eu", "allowed_in": "infrared", "gruneisen_parameter": 1.38, "slope_cm-1_per_GPa": 9.0, "kinetic_energy_and_motion": "O 99%; stretches Sn–O"}, {"frequency_cm-1": 421, "symmetry": "B1u", "allowed_in": "neither Raman nor infrared", "gruneisen_parameter": 0.84, "slope_cm-1_per_GPa": 5.5, "kinetic_energy_and_motion": "O 85%; stretches Sn–O"}, {"frequency_cm-1": 431, "symmetry": "A2u", "allowed_in": "infrared", "gruneisen_parameter": 0.68, "slope_cm-1_per_GPa": 4.5, "kinetic_energy_and_motion": "O 86%; stretches Sn–O"}, {"frequency_cm-1": 443, "symmetry": "B2u", "allowed_in": "neither Raman nor infrared", "gruneisen_parameter": 1.25, "slope_cm-1_per_GPa": 8.6, "kinetic_energy_and_motion": "O 100%; stretches Sn–O"}, {"frequency_cm-1": 445, "symmetry": "Eg", "allowed_in": "Raman", "gruneisen_parameter": 0.7, "slope_cm-1_per_GPa": 4.8, "kinetic_energy_and_motion": "O 93%; stretches Sn–O"}, {"frequency_cm-1": 456, "symmetry": "A1g", "allowed_in": "Raman", "gruneisen_parameter": 0.78, "slope_cm-1_per_GPa": 5.5, "kinetic_energy_and_motion": "O 99%; stretches Sn–O"}, {"frequency_cm-1": 471, "symmetry": "Eu", "allowed_in": "infrared", "gruneisen_parameter": 0.85, "slope_cm-1_per_GPa": 6.2, "kinetic_energy_and_motion": "O 85%; stretches Sn–O"}, {"frequency_cm-1": 481, "symmetry": "A2u", "allowed_in": "infrared", "gruneisen_parameter": 0.84, "slope_cm-1_per_GPa": 6.3, "kinetic_energy_and_motion": "O 94%; stretches Sn–O"}, {"frequency_cm-1": 489, "symmetry": "B1u", "allowed_in": "neither Raman nor infrared", "gruneisen_parameter": 0.73, "slope_cm-1_per_GPa": 5.5, "kinetic_energy_and_motion": "O 94%; stretches Sn–O"}, {"frequency_cm-1": 501, "symmetry": "Eg", "allowed_in": "Raman", "gruneisen_parameter": 1.06, "slope_cm-1_per_GPa": 8.2, "kinetic_energy_and_motion": "O 93%; stretches Sn–O"}, {"frequency_cm-1": 503, "symmetry": "A2g", "allowed_in": "neither Raman nor infrared", "gruneisen_parameter": 0.76, "slope_cm-1_per_GPa": 5.9, "kinetic_energy_and_motion": "O 92%; stretches Sn–O"}, {"frequency_cm-1": 523, "symmetry": "Eg", "allowed_in": "Raman", "gruneisen_parameter": 0.88, "slope_cm-1_per_GPa": 7.2, "kinetic_energy_and_motion": "O 95%; stretches Sn–O"}, {"frequency_cm-1": 525, "symmetry": "B2g", "allowed_in": "Raman", "gruneisen_parameter": 0.91, "slope_cm-1_per_GPa": 7.4, "kinetic_energy_and_motion": "O 99%; stretches Sn–O"}, {"frequency_cm-1": 543, "symmetry": "B1g", "allowed_in": "Raman", "gruneisen_parameter": 0.67, "slope_cm-1_per_GPa": 5.6, "kinetic_energy_and_motion": "O 91%; stretches Sn–O"}, {"frequency_cm-1": 546, "symmetry": "Eu", "allowed_in": "infrared", "gruneisen_parameter": 0.65, "slope_cm-1_per_GPa": 5.5, "kinetic_energy_and_motion": "O 96%; stretches Sn–O"}, {"frequency_cm-1": 552, "symmetry": "Eu", "allowed_in": "infrared", "gruneisen_parameter": 0.9, "slope_cm-1_per_GPa": 7.7, "kinetic_energy_and_motion": "O 91%; stretches Sn–O"}, {"frequency_cm-1": 563, "symmetry": "B1g", "allowed_in": "Raman", "gruneisen_parameter": 0.68, "slope_cm-1_per_GPa": 6.0, "kinetic_energy_and_motion": "O 98%; stretches Sn–O"}, {"frequency_cm-1": 575, "symmetry": "B2u", "allowed_in": "neither Raman nor infrared", "gruneisen_parameter": 0.6, "slope_cm-1_per_GPa": 5.4, "kinetic_energy_and_motion": "O 99%; stretches Sn–O"}, {"frequency_cm-1": 586, "symmetry": "A1u", "allowed_in": "neither Raman nor infrared", "gruneisen_parameter": 0.71, "slope_cm-1_per_GPa": 6.4, "kinetic_energy_and_motion": "O 100%; stretches Sn–O"}, {"frequency_cm-1": 611, "symmetry": "A2g", "allowed_in": "neither Raman nor infrared", "gruneisen_parameter": 0.65, "slope_cm-1_per_GPa": 6.2, "kinetic_energy_and_motion": "O 96%; stretches Sn–O"}, {"frequency_cm-1": 616, "symmetry": "A1g", "allowed_in": "Raman", "gruneisen_parameter": 0.72, "slope_cm-1_per_GPa": 6.9, "kinetic_energy_and_motion": "O 99%; stretches Sn–O"}, {"frequency_cm-1": 622, "symmetry": "B2g", "allowed_in": "Raman", "gruneisen_parameter": 0.59, "slope_cm-1_per_GPa": 5.7, "kinetic_energy_and_motion": "O 97%; stretches Sn–O"}], "bulk_modulus_GPa": 64, "percent_change_of_axes_for_1_percent_of_volume": {"a": 0.39, "c": 0.22}}, "structure": {"cell": {"a": 8.678, "c": 6.222}, "sites": [["Sn", "4d", 0, 0.5, 0.25], ["Sn", "8h", 0.1482, 0.1657, 0], ["O", "8g", 0.3314, 0.8314, 0.25], ["O", "8h", 0.1002, 0.6246, 0]], "relaxed_in": "r²SCAN", "starting_structure": "a guess, made by putting other elements into another crystal's structure, and relaxing or resizing it with learned potentials"}, "ground_state": {"method": "r²SCAN", "program": "dft", "energy_above_hull_meV_per_atom": 38, "magnetic_order": "none"}, "notes_on_the_results": {"notes": ["A separate calculation of its harmonic spectrum, by frozen waves, found no imaginary mode at its own wavevectors."]}, "run_times": {"this_property": ["r²SCAN relaxation in a fixed cell, 5 runs (28 atoms, 72 k-points): from 14 s (1 step) to 21 s (4 steps) on 16 vCPUs (AMD EPYC), summing to 89 s.", "r²SCAN DFPT Γ-point phonons with their ground state, 3 runs (28 atoms, 45 k-points): 75 to 80 s each on 16 vCPUs (AMD EPYC), summing to 3.9 min.", "Together these used 85 vCPU-minutes."]}}